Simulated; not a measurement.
{"formula": "CeO", "space_group": "Fm-3m", "property": "magnetic ordering temperature, exchange couplings and magnons", "method": {"name": "r²SCAN linear response, with a classical Monte Carlo", "program": "The DFT code and UppASD 6.0.2", "known_error": "Our tests had too few crystals with such spins to give its error, but a weak ferromagnet's temperature can be over ten times too high."}, "notes": ["These values belong to the calculated collinear order, which may well not be the real one, and another order would have others.", "The spins are turned slightly, with all the electrons free to relax, and the energy is mapped on E = −Σ J e·e over pairs of unit vectors, so a positive J favours parallel spins.", "The response is on a k-mesh of 864 points, with 92 empty bands and a smearing of 0.1 eV.", "The response leaves out the U with which the crystal was relaxed.", "The Curie–Weiss temperature is much rougher than an ordering temperature, and can have the wrong sign where couplings compete.", "The remaining notes are on the crystal's structure and ground state.", "r²SCAN+U can choose the wrong magnetic order, or give one to a crystal that really has none."], "caution": "Some of these results are doubtful; see the notes after them.", "structure": {"cell": {"a": 5.064}, "sites": [["Ce", "4a", 0, 0, 0], ["O", "4b", 0.5, 0.5, 0.5]], "relaxed_in": "r²SCAN+U (U = 1 eV on Ce)", "starting_structure": "a calculated one from the Materials Project"}, "values": {"neel_temperature_K": null}, "ground_state": {"method": "r²SCAN+U", "program": "dft", "energy_above_hull_meV_per_atom": 0, "magnetic_order": "antiferromagnetic"}, "notes_on_the_results": {"notes": ["Because of the f moments of Ce, none of the figures below is given as a value.", "An oxide or a halide without a gap is often a false metal, whose couplings can be far from the real crystal's.", "In this calculation it is a metal. Its spins are Ce 0.90 μB, with what they induce around them. Spin–orbit coupling is left out, and the functional describes the f moments of Ce badly, so what follows may be far from the truth.", "The chief couplings in meV, each with the first atom's number of such neighbours and how their spins lie: Ce–Ce −4.47 (12 at 3.58 Å, 67% opposed), −2.18 (6 at 5.06 Å, 33% opposed), −0.21 (16 at 6.20 Å, parallel), +0.06 (8 at 6.20 Å, opposed), +0.91 (12 at 7.16 Å, 67% opposed), −0.19 to +0.23 (24 at 8.01 Å, 67% opposed). They are chosen by strength, number and nearness, and the strongest left out is Ce–Ce −0.25 (8 at 8.77 Å, opposed).", "All of one atom's couplings add up to: Ce +16.1 meV. In such a sum each counts as positive where it favours this order. The model fades them out between 7 and 14 Å, and each sum is of the faded ones, though the chief couplings are given whole. Pairs that the crystal's symmetry relates have different couplings in this order, which no Heisenberg model on a rigid lattice would give. The couplings are therefore averaged, and then add up to: Ce +10.9 meV. In the model, parallel spins lie 36 meV per spin above this order, with the structure held.", "Cooled in UppASD, the model ends in a spiral or canted state, 7.4 meV per spin below this order. That gain is 57.7% of the cooled state's energy. In that state the Ce–Ce pairs at 3.58 Å that are opposed in this order have a mean cosine of 0.00, and the Ce–Ce pairs at 3.58 Å that are parallel in this order have a mean cosine of 0.00. That is for the averaged couplings. With those that were calculated, a small turn lowers this order's energy markedly, so a canted state or another order may lie lower.", "In a classical Monte Carlo (UppASD) the cooled state orders at 69 K, against 100 K in mean field. That state isn't the collinear order that was calculated. Couplings from small turns may not hold so far from the calculated order, so they suggest only that turning some spins would lower it. Moments this small change their size as they turn, which the model leaves out, so the temperatures may be wrong by a factor of two or more. The Curie–Weiss temperature is −234 K.", "The remaining notes are on the crystal's structure and ground state.", "The lowest calculated mixture of competing phases rests on the fitted energy of Ce, with which that metal's compounds are usually off by 0.1 eV for each of its atoms, and seldom by over 0.3. Alloys and other metal-rich compounds of Ce are left out in r²SCAN+U, and one of them might lower the mixture.", "The crystal comes out as a metal with its U, which suits insulators: a U favours moments, and an order of charges or orbitals that would open a gap can be missed."]}, "run_times": {"this_property": ["r²SCAN single point (8 atoms, 128 k-points, spin-polarised, light settings): 20 s on 4 vCPUs (AMD EPYC).", "r²SCAN single point with exchange couplings (8 atoms, 864 k-points, spin-polarised): 14 min on 16 vCPUs (AMD EPYC).", "UppASD, classical Heisenberg Monte Carlo temperature scan with the model's ground state (4 spins and 736 couplings per cell, supercells of some thousands of spins): 30 s on 16 vCPUs (Intel Xeon).", "Together these used 3.9 vCPU-hours."]}}